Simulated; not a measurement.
{"formula": "AuPS2", "space_group": "Pm", "property": "Raman spectrum", "method": {"name": "harmonic modes at Γ, from force constants by displacements in r²SCAN+rVV10, and Born charges and Raman tensors by perturbation theory in r²SCAN, with Placzek's formula for a powder's areas at 532 nm and 300 K, off resonance", "program": "The DFT code, with our own scripts for the modes, their symmetries and their areas", "known_error": "In our tests on 40 insulators, half of 110 measured Raman lines were met within 1.4%, and nine in ten within 7%; the line of largest area was the one that is measured strongest in 8 of 10 crystals (whose spectra we took from memory), and no efficiency was set against a measured one."}, "notes": ["Strongest means of largest area. Widths aren't calculated, and a narrow line may stand taller.", "Only a few kinds of bond are examined in naming a mode's motion, so it may also stretch others.", "Stability away from Γ wasn't calculated.", "The values leave out spin–orbit coupling."], "caution": "Some of these results are doubtful; see the notes after them.", "structure": {"cell": {"a": 5.527, "b": 3.224, "c": 5.314, "beta": 112.23}, "sites": [["Au", "1a", 0, 0, 0], ["P", "1a", 0.3426, 0, 0.866], ["S", "1a", 0.6802, 0, 0.1903], ["S", "1b", 0.3376, 0.5, 0.5914]], "relaxed_in": "r²SCAN+rVV10", "starting_structure": "a calculated one from the Alexandria database"}, "values": {"lines_allowed_by_symmetry": 9, "strongest_line_cm-1": 113, "strongest_line_percent_of_area": 33, "strongest_line_efficiency_1e-9_per_cm_per_sr": 3100, "total_efficiency_1e-9_per_cm_per_sr": 9500, "lines": [{"frequency_cm-1": 103, "symmetry": "A″", "area_percent_of_strongest": 17, "kinetic_energy_and_motion": "S 56%, Au 31%"}, {"frequency_cm-1": 107, "symmetry": "A′", "area_percent_of_strongest": 47, "kinetic_energy_and_motion": "S 60%, Au 29%"}, {"frequency_cm-1": 113, "symmetry": "A″", "area_percent_of_strongest": 100, "kinetic_energy_and_motion": "S 86%"}, {"frequency_cm-1": 164, "symmetry": "A′", "area_percent_of_strongest": 25, "kinetic_energy_and_motion": "S 72%, P 15%"}, {"frequency_cm-1": 304, "symmetry": "A′", "area_percent_of_strongest": 7, "kinetic_energy_and_motion": "S 62%, Au 22%, P 16%"}, {"frequency_cm-1": 329, "symmetry": "A″", "area_percent_of_strongest": 20, "kinetic_energy_and_motion": "P 64%, S 36%; stretches P–S"}, {"frequency_cm-1": 334, "symmetry": "A′", "area_percent_of_strongest": 52, "kinetic_energy_and_motion": "S 86%"}, {"frequency_cm-1": 525, "symmetry": "A′", "area_percent_of_strongest": 38, "kinetic_energy_and_motion": "P 62%, S 37%; stretches P–S"}, {"frequency_cm-1": 591, "symmetry": "A′", "area_percent_of_strongest": "<1", "kinetic_energy_and_motion": "P 61%, S 39%; stretches P–S"}], "optical_modes_by_where_symmetry_allows_them": {"Raman and infrared": "6A′ + 3A″"}, "mean_electronic_permittivity": 7.15}, "ground_state": {"method": "r²SCAN+rVV10", "program": "dft", "energy_above_hull_meV_per_atom": 23, "magnetic_order": "none"}, "notes_on_the_results": {"notes": ["In the vibration at 113 cm⁻¹, with the largest move of an atom taken as 0.1 Å, the first-order changes of length include −0.03 to +0.03 Å for P–S (2.00 to 2.17 Å long, and changing most at 2.17).", "For the three strongest lines, the sites with at least 15% of the kinetic energy are: S1 (49%) and S2 (37%) in the A″ line at 113 cm⁻¹; S1 (57%) and S2 (29%) in the A′ line at 334 cm⁻¹; S2 (46%) and Au (29%) in the A′ line at 107 cm⁻¹. An element's sites are numbered in the structure's order.", "With a least direct gap of only 1.01 eV in r²SCAN+rVV10, the Raman strengths are rough, and in our test a gap of 1.2 eV gave ZnO the wrong strongest line. They grow fast as a gap narrows, so any error in the gap shows in them, and a laser of 2.33 eV that is near the real gap, or above it, gives other strengths, by resonance.", "Polar modes are given at their transverse frequencies, with only the Raman area that is scattered within about 15 cm⁻¹ of those. Their longitudinal and oblique waves scatter at other frequencies, up to 613 cm⁻¹, and are left out of the lines, the total and the shares.", "The remaining notes are on the crystal's structure and ground state.", "At its size, the gap in r²SCAN+rVV10 is typically 20 to 40% too narrow, by our tests, and can be under half the real one."]}, "run_times": {"this_property": ["r²SCAN+rVV10 finite-difference Γ-point phonons with their ground state (4 atoms, 240 k-points): 38 s on 16 vCPUs (Intel Xeon).", "r²SCAN DFPT permittivity and Born charges with their ground state (4 atoms, 240 k-points, 1,440-point k-mesh for the density and further k-points of its own for the field's response): 24 s on 16 vCPUs (AMD EPYC).", "r²SCAN DFPT Raman tensors and χ⁽²⁾ with their ground state (4 atoms, 140 k-points, 832-point k-mesh for the density and further k-points of its own for the field's response): 3.5 min on 16 vCPUs (Intel Xeon).", "Together these used 73 vCPU-minutes."]}}